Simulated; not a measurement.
{"formula": "BaTi5O11", "space_group": "P2_1/c", "property": "relaxed structure and ground state", "method": {"name": "PBE+D3", "program": "dft", "in_general": "The crystal is relaxed with density functional theory in a plane-wave PAW code, using PBE+D3, with spin. That is PBE, a GGA functional, with the D3(BJ) correction for dispersion forces. DFT starts from a learned potential's guess (PET-MAD or PET-OMat) where that lies near the starting structure, and from the starting structure too where the guess goes far. A few collinear magnetic orders are tried wherever a moment survives, and the relaxation keeps the starting symmetry unless such an order lowers it. All this is at 0 K, for perfectly ordered crystals, without zero-point energy, spin–orbit coupling or a Hubbard U."}, "structure": {"cell": {"a": 7.551, "b": 14.088, "c": 9.937, "beta": 130.28}, "sites": [["Ba", "4e", 0.0347, 0.0826, 0.2348], ["Ti", "4e", 0.0218, 0.6603, 0.6547], ["Ti", "4e", 0.2391, 0.1755, 0.6889], ["Ti", "4e", 0.2949, 0.6603, 0.0509], ["Ti", "4e", 0.4766, 0.5096, 0.7304], ["Ti", "4e", 0.4928, 0.1754, 0.0711], ["O", "4e", 0.0176, 0.6024, 0.8395], ["O", "4e", 0.0104, 0.7486, 0.0047], ["O", "4e", 0.2107, 0.5712, 0.6713], ["O", "4e", 0.2363, 0.2403, 0.8714], ["O", "4e", 0.2486, 0.0865, 0.0258], ["O", "4e", 0.2634, 0.7418, 0.8739], ["O", "4e", 0.2802, 0.0832, 0.5817], ["O", "4e", 0.2961, 0.5906, 0.2266], ["O", "4e", 0.4823, 0.2417, 0.2434], ["O", "4e", 0.5007, 0.0972, 0.9127], ["O", "4e", 0.5079, 0.575, 0.1061]], "relaxed_in": "PBE+D3", "starting_structure": "a measured one from the Crystallography Open Database", "before_relaxation": {"space_group": "P2_1/c", "cell": {"a": 7.52, "b": 14.02, "c": 9.933, "beta": 130.18}, "sites": [["Ba", "4e", 0.0321, 0.0826, 0.2329], ["Ti", "4e", 0.0246, 0.6621, 0.6569], ["Ti", "4e", 0.238, 0.1732, 0.6899], ["Ti", "4e", 0.2952, 0.6615, 0.0509], ["Ti", "4e", 0.4775, 0.5087, 0.7308], ["Ti", "4e", 0.4879, 0.1755, 0.0722], ["O", "4e", 0.008, 0.6048, 0.8369], ["O", "4e", 0.0165, 0.7495, 0.0032], ["O", "4e", 0.2071, 0.5734, 0.6672], ["O", "4e", 0.2311, 0.2406, 0.872], ["O", "4e", 0.2501, 0.0863, 0.0269], ["O", "4e", 0.2636, 0.7419, 0.8723], ["O", "4e", 0.2767, 0.0854, 0.5824], ["O", "4e", 0.2968, 0.5913, 0.2313], ["O", "4e", 0.4791, 0.2406, 0.2462], ["O", "4e", 0.4925, 0.0975, 0.9101], ["O", "4e", 0.4975, 0.5753, 0.1025]]}}, "values": {"volume_Å3_per_atom": 11.86, "density_g_per_cm3": 4.55, "formation_energy_eV_per_atom": -3.115, "band_gap_eV": 2.7, "least_direct_gap_eV": 2.7, "magnetic_order": "none"}, "measured": ["Measured at an unlisted temperature: a = 7.520 Å, b = 14.020 Å, c = 9.933 Å and β = 130.18° (Tillmanns, Acta Crystallographica B 25, 1444, 1969; COD 2107200). The relaxed volume is 0.8% larger. In the measured cell, the relaxed fractional coordinates put every atom within 0.07 Å of its measured place."], "notes_on_the_results": {"notes": ["Relaxed BaTi₅O₁₁: space group P2_1/c, 68 atoms in the primitive cell, 11.86 Å³ per atom, 4.55 g/cm³", "Neighbours: Ba has 11 O at 2.66 to 3.22 Å [1 more O at 3.36 Å]. Ti1, Ti2, Ti4 and Ti5 have 6 O at 1.83 to 2.12 Å [TiO₆ octahedron, uneven bonds, angles 77 to 103°]. Ti3 has 6 O (5 at 1.79 to 2.00 and 1 at 2.26 Å) [TiO₆ octahedron, uneven bonds, angles 78 to 103°]. O1, O4, O6 and O8 have 3 Ti at 1.89 to 2.12 Å and 1 Ba at 2.76 to 3.03 Å. O2 has 3 Ti (1 at 1.90, 1 at 1.93 and 1 at 2.26 Å, the nearest two 131° apart) and 1 Ba at 3.22 Å. O3 has 2 Ti at 1.83 and 1.90 Å (162° apart) and 2 Ba at 2.82 and 3.17 Å. O5 and O10 have 3 Ti at 1.93 to 2.10 Å and 1 Ba at 3.13 to 3.14 Å. O7 and O11 have 2 Ti at 1.79 to 1.96 Å (103 to 104° apart) and 1 Ba at 2.66 to 2.72 Å. O9 has 3 Ti (1 at 1.93, 1 at 1.97 and 1 at 2.00 Å). The shortest Ti–Ti distance is 2.91 Å and Ba–Ti 3.50 Å.", "Formation energy: −3.115 eV per atom, from bcc Ba (space group Im-3m), ω-Ti (space group P6/mmm; PBE+D3 puts this form 15 meV per atom lower than hcp Ti) and O₂ molecules.", "Magnetism: no moments survive from a start with parallel spins.", "Band gap (PBE+D3): 2.70 eV, direct, at the zone-boundary point k = (0.5, 0, 0). Here k is in the reciprocal axes of the conventional cell."]}, "run_times": {"this_calculation": ["The learned potential PET-MAD, first guess at the structure, which DFT may not use (68 atoms): 26 s on 4 vCPUs (AMD EPYC).", "PBE+D3 single point, 2 runs (68 atoms): 19 s (12 k-points, spin-polarised) and 30 s (48 k-points) on 16 vCPUs (AMD EPYC).", "PBE+D3 relaxation (68 atoms, 12 k-points, 7 steps): 21 s on 16 vCPUs (AMD EPYC).", "PBE+D3 single point with band energies, 2 runs (68 atoms, 12 k-points): 27 s (bands at 5 k-points) and 56 s (bands at 46 k-points) on 16 vCPUs.", "s-dftd3, D3 dispersion energies at several volumes (68 atoms): 1 s on 4 vCPUs (AMD EPYC).", "Together these used 43 vCPU-minutes."]}}